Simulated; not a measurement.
{"formula": "Zr5Ni4Al", "space_group": "P4/m", "property": "orbital make-up of the electronic states", "method": {"name": "r²SCAN, with Löwdin's projections of the states", "program": "our DFT code", "known_error": "In our tests on 61 crystals, our DFT code and VASP agreed within 0.05 eV on a centre and 1 point on a share nine times in ten, but another choice of orbitals often changes a share by 10 to 60% of itself, and typically moves a centre by 0.1 eV, or by 0.3 for an early metal's d and 0.7 for a metal's p."}, "notes": ["Our DFT code projects the states on free atoms' orbitals, made orthogonal by Löwdin's method, and our own script averages over energy, so counts and shares are approximate.", "A shell's centre is the mean energy of the middle 80% of its filled states, over all its element's atoms, and its marks are the means around their 10% and 90% points. Its count includes its share of the bonds, so a formally empty shell has one too.", "Energies are from the Fermi level, and states are counted down to −12 eV, or −17 for Zr 4d and Al 3p. A shell may have gaps between its marks, so its centre is a mean and needn't be a level. Weight in a distant band can pull a mark far out, and the centre too.", "Densities of states are of both spins, and are converged to about 5%, except beside narrow peaks and in dips. Those at the Fermi level are averaged over about 0.1 eV, so beside a steep edge they take in its tail.", "The rest of the states lies in shells that aren't named, such as most elements' outer s, or in no orbital, as between the atoms. Most metals' empty p shells aren't projected on, so their neighbours' counts and shares take in part of that weight."], "caution": "The crystal's structure or ground state is in some doubt; see the notes after the results.", "structure": {"cell": {"a": 7.159, "c": 3.317}, "sites": [["Zr", "1a", 0, 0, 0], ["Zr", "4k", 0.1879, 0.3522, 0.5], ["Ni", "4j", 0.1225, 0.6319, 0], ["Al", "1c", 0.5, 0.5, 0]], "relaxed_in": "r²SCAN", "starting_structure": "a calculated one from the Materials Project"}, "values": {"filled_shells": {"Zr 4d": {"electrons_per_atom": 3.1, "centre_eV": -2.15, "lower_mark_eV": -4.1, "upper_mark_eV": -0.3}, "Ni 3d": {"electrons_per_atom": 8.8, "centre_eV": -2.36, "lower_mark_eV": -3.3, "upper_mark_eV": -1.3}, "Al 3p": {"electrons_per_atom": 2.4, "centre_eV": -2.7, "lower_mark_eV": -5.3, "upper_mark_eV": -0.6}}, "states_at_the_fermi_level_per_eV_per_atom": 0.59, "mean_states_per_eV_per_atom_in_ranges_from_the_fermi_level": {"−1.5 to 0 eV": 0.82, "−0.3 to 0 eV": 0.76, "0 to 0.3 eV": 0.53, "0 to 1.5 eV": 0.87}, "shares_at_the_fermi_level_percent": {"Zr 4d": 62, "Ni 3d": 18, "Al 3p": 5, "the rest": 16}, "states_at_the_fermi_level_per_eV_per_atom_of_its_element": {"Zr 4d": 0.73, "Ni 3d": 0.27, "Al 3p": 0.27}}, "ground_state": {"method": "r²SCAN", "program": "our DFT code", "energy_above_hull_meV_per_atom": 15, "magnetic_order": "none"}, "notes_on_the_results": {"notes": ["Within 1.5 eV of the Fermi level the density of states, per eV and atom and averaged over about 0.1 eV, is highest (1.46) at +0.90 eV. It stays above half of that from +0.28 to +1.18 eV. Within 1.5 eV of the Fermi level it is lowest (0.48) at +0.15 eV.", "The remaining notes are on the crystal's structure and ground state.", "Learned potentials relaxed some other structures of this formula and put them higher, and DFT didn't calculate them, so one may still be lower."]}, "run_times": {"this_property": ["Our DFT code, r²SCAN single point with density of states (10 atoms, 275 k-points, 1,620-point k-mesh for the density of states): 21 s on 16 vCPUs (AMD EPYC)."]}}